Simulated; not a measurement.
{"formula": "Na3AuS2", "space_group": "R-3c", "property": "relaxed structure and formation energy", "method": {"name": "r²SCAN", "program": "dft", "known_error": "On compounds other than oxides and halides in our tests, it missed measured formation enthalpies by 0.06 eV per atom and volumes by 1.6% on average. Its competing phases and elements may have used one too. Put on one zero, their energies agreed within 0.13 meV per atom in nine of ten, but about one magnetic run in fifty ended in another state."}, "notes": ["A learned potential took the relaxation's first steps, and DFT finished it. No distortion of lower symmetry was looked for, except any that an order of spins or orbitals brings, so the crystal may be unstable against one.", "The values with spin–orbit coupling rest on a further run, with no atom moved. All the others leave it out.", "The hull is built from a list of measured and predicted phases of these elements, in the same method. Most of those were relaxed by a learned potential and then loosely by DFT, which in a few left the potential's cell as it was.", "In our tests the cohesive energies of 22 transition metals missed by 0.4 eV per atom on average, and a compound carries its elements' errors in proportion.", "The formation energy is relative to bcc Na, fcc Au and orthorhombic S₈.", "The gap in r²SCAN is typically 20 to 30% too narrow, by our tests."], "values": {"formation_energy_eV_per_atom": -1.063, "energy_above_hull_meV_per_atom": 0, "cohesive_energy_eV_per_atom": 3.16, "band_gap_eV": 2.85, "gap_is_direct": false, "least_direct_gap_eV": 3.36, "density_g_per_cm3": 3.95, "volume_Å3_per_atom": 23.12, "magnetic_order": "none", "formation_energy_with_spin_orbit_eV_per_atom": -1.059, "band_gap_with_spin_orbit_eV": 2.82, "least_direct_gap_with_spin_orbit_eV": 3.24, "dimensions_of_bonding": 3, "is_polar": false, "nearest_neighbours_Å": {"Au–S": 2.31, "Na–S": 2.85}, "neighbours": {"Na": "4 S (2 at 2.85 and 2 at 2.89 Å) [NaS₄, with angles of 82, 103, 111 and 130°]", "Au": "2 S at 2.31 Å (180° apart)", "S": "1 Au at 2.31 Å and 6 Na (3 at 2.85 and 3 at 2.89 Å)"}, "shortest_distances_of_other_pairs_Å": {"Na–Au": 3.07, "Na–Na": 3.58}, "lowest_mixture_of_other_formulas": [{"formula": "Na4Au2S3", "space_group": "I4_1/a", "share_of_atoms": 0.75, "formation_energy_eV_per_atom": -0.966, "structure_is_by_analogy": true}, {"formula": "Na2S", "space_group": "Fm-3m", "share_of_atoms": 0.25, "formation_energy_eV_per_atom": -1.274, "structure_is_from": "the Materials Project"}], "energy_above_that_mixture_meV_per_atom": -20}, "measured": ["Measured at an unlisted temperature: a = 7.623 Å and c = 16.672 Å (Klepp and Bronger, Journal of the Less Common Metals, 1987; COD 1510251). The relaxed volume is 0.8% smaller. In the measured cell, the relaxed fractional coordinates put every atom within 0.03 Å of its measured place.", "The measured quadrupole splitting of its Au atoms is 7.7 mm/s, at 4.2 K, by Mössbauer spectroscopy (quoted by Schwerdtfeger et al., The Journal of Chemical Physics, 2005).", "Measured: volume 23.31 Å³/atom (diffraction)."], "structure": {"cell": {"a": 7.591, "c": 16.68}, "sites": [["Na", "18e", 0.2837, 0, 0.25], ["Au", "6b", 0, 0, 0], ["S", "12c", 0, 0, 0.1384]], "relaxed_in": "r²SCAN", "before_relaxation": {"source": "a measured one from the Crystallography Open Database", "space_group": "R-3c", "cell": {"a": 7.623, "c": 16.672}, "sites": [["Na", "18e", 0.28, 0, 0.25], ["Au", "6b", 0, 0, 0], ["S", "12c", 0, 0, 0.138]]}}, "notes_on_the_results": {"notes": ["Through its 4 S, Na shares edges with 4 Na, and corners with 12 Na (Na–S–Na 86 to 157°). That count leaves out Au.", "Another structure of this formula, one built by analogy with a form of Na₃AgS₂, in space group Ibam, lies 6 meV per atom above the crystal.", "The relaxed crystal is itself among the listed phases, one from the Materials Project, and the Materials Project or the COD lists a sample in its space group.", "No moments survive from a start with parallel spins.", "The band gap is indirect, from the zone-boundary point k = (0, 0.5, 1) to Γ. The least direct gap lies at a point near k = (0.09, 0, 0.02). Here k is in the reciprocal axes of the conventional cell."]}, "run_times": {"relaxation_and_ground_state": ["r²SCAN single point, 3 runs (12 atoms): from 4 s (3×3×3 k-mesh) to 12 s (50 k-points, spin-polarised) on 4 vCPUs (AMD EPYC), summing to 24 s.", "r²SCAN relaxation (12 atoms, 50 k-points, 4 steps): 9 s on 4 vCPUs (AMD EPYC).", "r²SCAN single point with band energies, 6 runs (12 atoms, 50 k-points): from 6 s (bands at 15 k-points) to 13 s (bands at 33 k-points) on 4 vCPUs (AMD EPYC), summing to 51 s.", "r²SCAN+SOC single point with band energies (12 atoms, 3×3×3 k-mesh, bands at 10 k-points): 10 s on 16 vCPUs (AMD EPYC).", "Together these used 8.3 vCPU-minutes."]}}